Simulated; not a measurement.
{"formula": "K3Ta3Si2O13", "space_group": "P-62m", "property": "phonon spectrum", "method": {"name": "harmonic phonons by finite displacements in r²SCAN", "program": "The DFT code for the forces and phonopy 4.13 for the interpolation, with our own scripts for the force constants and sums", "known_error": "In our tests of r²SCAN on insulators without moments, the highest optical frequency at Γ, without any longitudinal shift, was typically 1.3% from the measured one (91 crystals) and the entropy at 298 K 1.2% (62), with nine in ten within about 6 and 4%, but one soft polar mode was 30% too low."}, "notes": ["The force constants are from frozen waves at 4 distinct wavevectors, on a superlattice that is at least 15 Å across.", "The LO–TO splitting is from Born charges and ε∞ found by perturbation theory with r²SCAN.", "The optical frequencies at Γ are without the shift of the longitudinal modes.", "The sums over the modes are given whether or not the crystal survives to each temperature, and leave out anharmonicity and thermal expansion.", "An instability between the calculated wavevectors could be missed, as could a weak one to a uniform strain.", "The Debye temperature is that of a Debye spectrum with the same mean frequency, and can lie far from the usual one, which rests on the sound waves.", "The dispersion's lines are in the reciprocal axes of the conventional cell, and run from Γ up to the wave that doubles the primitive cell. A point with * is interpolated, which is least sure for the lowest branches, and can make a real mode imaginary. At ζ = 0 the longitudinal modes have their shift for that direction. Only the lowest and the highest modes are listed, and … stands for the rest.", "The values leave out spin–orbit coupling.", "The remaining notes are on the crystal's structure and ground state.", "A real form can lie above another if it is made at high pressure or temperature. DFT can also misrank two forms, as r²SCAN puts rutile above anatase, and hcp Co above bcc.", "In a wide-gap oxide of Ti, V, Nb, Ta, Mo or W, the gap in r²SCAN is typically 0 to 15% below the measured edge of absorption, by our tests."], "structure": {"cell": {"a": 9.103, "c": 7.784}, "sites": [["K", "3f", 0.3953, 0, 0], ["K", "3g", 0.4015, 0, 0.5], ["Ta", "6i", 0.7629, 0, 0.2501], ["Si", "4h", "1/3", "2/3", 0.2109], ["O", "2c", "1/3", "2/3", 0], ["O", "3f", 0.7262, 0, 0], ["O", "3g", 0.7728, 0, 0.5], ["O", "6i", 0.1767, 0, 0.2314], ["O", "12l", 0.1808, 0.6948, 0.2733]], "relaxed_in": "r²SCAN", "starting_structure": "a measured one from the Crystallography Open Database"}, "values": {"has_imaginary_modes": false, "highest_frequency_cm-1": 1114, "optical_frequencies_at_gamma_cm-1": [26, 26, 40, 74, 74, 79, 79, 94, 94, 95, 103, 104, 104, 104, 106, 112, 112, 114, 114, 114, 127, 128, 128, 131, 132, 132, 145, 148, 148, 153, 161, 161, 164, 172, 172, 183, 183, 191, 196, 203, 203, 220, 221, 221, 222, 222, 228, 228, 241, 248, 251, 260, 260, 267, 267, 274, 274, 276, 278, 282, 282, 296, 296, 301, 301, 316, 316, 318, 318, 364, 364, 367, 377, 377, 379, 390, 394, 394, 414, 419, 426, 426, 429, 429, 443, 463, 479, 502, 502, 508, 508, 518, 518, 527, 527, 535, 554, 554, 607, 609, 609, 626, 672, 684, 749, 749, 835, 836, 836, 927, 956, 956, 962, 962, 996, 1003, 1027, 1055, 1055, 1069, 1069, 1072, 1077], "highest_longitudinal_frequency_at_gamma_cm-1": 1114, "frequencies_at_zone_boundary_cm-1": {"M": [22, 24, 27, 56, 62, 73, 86, 88, 93, 93, 100, 103, 103, 104, 104, 106, 109, 110, 110, 112, 112, 115, 117, 124, 127, 133, 137, 138, 147, 148, 150, 151, 152, 159, 162, 162, 166, 170, 172, 174, 175, 183, 187, 195, 201, 211, 223, 225, 232, 236, 238, 244, 253, 254, 257, 266, 267, 272, 274, 281, 284, 286, 290, 303, 303, 304, 309, 309, 310, 313, 317, 331, 344, 369, 375, 385, 385, 394, 402, 410, 412, 412, 417, 419, 433, 433, 438, 444, 459, 471, 497, 503, 506, 513, 518, 519, 525, 528, 535, 545, 554, 608, 611, 614, 632, 675, 679, 759, 815, 823, 838, 844, 932, 942, 955, 961, 1008, 1012, 1026, 1037, 1042, 1054, 1064, 1074, 1075, 1114], "A": [50, 50, 63, 63, 90, 98, 98, 100, 101, 101, 101, 102, 104, 106, 106, 109, 109, 112, 112, 120, 120, 121, 123, 130, 132, 133, 140, 140, 144, 155, 155, 156, 156, 167, 168, 177, 178, 178, 189, 189, 190, 190, 198, 205, 211, 211, 221, 225, 225, 227, 227, 234, 234, 240, 255, 255, 256, 275, 275, 281, 281, 290, 295, 295, 301, 301, 303, 303, 318, 318, 336, 336, 359, 379, 382, 382, 385, 385, 386, 386, 386, 404, 411, 411, 422, 422, 430, 436, 508, 511, 511, 523, 523, 529, 529, 541, 544, 544, 582, 582, 594, 594, 616, 618, 655, 657, 766, 785, 785, 801, 801, 878, 929, 958, 958, 959, 959, 999, 999, 1027, 1061, 1061, 1062, 1062, 1077, 1105], "L": [69, 74, 79, 80, 94, 94, 96, 96, 97, 100, 103, 103, 104, 104, 109, 109, 110, 119, 120, 123, 123, 129, 131, 134, 136, 140, 141, 150, 150, 153, 153, 157, 162, 165, 170, 171, 172, 177, 178, 183, 184, 190, 192, 203, 204, 208, 218, 227, 235, 236, 236, 245, 246, 249, 251, 254, 260, 264, 267, 267, 268, 278, 284, 297, 300, 311, 313, 319, 326, 331, 339, 341, 358, 361, 374, 379, 389, 390, 392, 396, 396, 403, 407, 418, 426, 427, 431, 436, 500, 510, 510, 520, 523, 524, 531, 532, 535, 541, 583, 586, 595, 596, 622, 623, 655, 656, 729, 767, 789, 806, 812, 852, 933, 943, 958, 958, 996, 1002, 1027, 1035, 1051, 1054, 1068, 1072, 1087, 1091]}, "dispersion_cm-1": {"(ζ, 0, 0)": {"ζ = 0": [0, 0, 0, 26, 26, 40, 74, 76, 79, 79, 94, 95, 98, 103, 104, 104, 105, 106, 112, 112, "…", 1055, 1055, 1069, 1072, 1077, 1114], "ζ = 1/4*": [21, 25, 25, 39, 62, 68, 73, 75, 83, 87, 92, 97, 98, 102, 104, "…", 1055, 1067, 1073, 1076, 1114], "ζ = 1/2": [22, 24, 27, 56, 62, 73, 86, 88, 93, 93, 100, 103, 103, 104, 104, 106, "…", 1054, 1064, 1074, 1075, 1114]}, "(ζ, ζ, 0)": {"ζ = 0": [0, 0, 0, 26, 26, 40, 74, 76, 79, 79, 94, 95, 98, 103, 104, 104, 105, 106, 112, 112, "…", 1055, 1055, 1069, 1072, 1077, 1114], "ζ = 1/3*": [23, 23, 27, 64, 64, 70, 86, 86, 95, 95, 96, 100, 102, 102, 104, 105, 108, 108, 112, 112, 113, 117, "…", 1035, 1035, 1053, 1056, 1056, 1075, 1075, 1108], "ζ = 1/2": [22, 24, 27, 56, 62, 73, 86, 88, 93, 93, 100, 103, 103, 104, 104, 106, "…", 1054, 1064, 1074, 1075, 1114]}, "(0, 0, ζ)": {"ζ = 0": [0, 0, 0, 26, 26, 74, 74, 79, 79, 94, 94, 95, 103, 104, 104, 105, 106, 112, 112, 114, 114, 114, 116, 128, 128, "…", 1027, 1055, 1055, 1069, 1069, 1072, 1104], "ζ = 1/4*": [33, 33, 66, 73, 73, 77, 77, 94, 94, 94, 102, 104, 104, 105, 106, 107, 107, 113, 113, 115, 120, 120, 123, 123, "…", 1027, 1057, 1057, 1066, 1066, 1075, 1104], "ζ = 1/2": [50, 50, 63, 63, 90, 98, 98, 101, 101, 101, 101, 102, 105, 106, 106, 109, 109, 112, 112, 120, 120, 121, 123, "…", 1027, 1061, 1061, 1062, 1062, 1077, 1105]}}, "density_of_states": {"bin_width_cm-1": 100, "percent_of_modes": [9, 26, 17, 12, 8, 9, 5, 1, 3, 4, 7, 0]}, "mean_frequency_cm-1": 386, "mean_frequency_by_element_cm-1": {"K": 127, "Ta": 181, "Si": 611, "O": 458}, "debye_temperature_of_the_mean_frequency_K": 740, "widest_gap_cm-1": 49, "branch_groups": [{"branches": 88, "range_cm-1": [0, 445], "kinetic_energy_percent": {"O": 56, "K": 20, "Ta": 20}}, {"branches": 24, "range_cm-1": [459, 878], "kinetic_energy_percent": {"O": 74, "Si": 24}}, {"branches": 14, "range_cm-1": [927, 1114], "kinetic_energy_percent": {"O": 77, "Si": 22}}], "zero_point_energy_meV_per_atom": 71.8, "vibrational_free_energy_meV_per_atom": {"50 K": 72, "100 K": 70, "200 K": 59, "298 K": 41, "600 K": -49, "1000 K": -222}, "vibrational_entropy_J_per_K_mol_atoms": {"50 K": 1.6, "100 K": 5.8, "200 K": 14.1, "298 K": 20.9, "600 K": 35.4, "1000 K": 47.3}, "isochoric_heat_capacity_J_per_K_mol_atoms": {"50 K": 3.6, "100 K": 8.8, "200 K": 15.1, "298 K": 18.5, "600 K": 22.6, "1000 K": 24.0}, "isochoric_specific_heat_at_298_K_J_per_g_K": 0.42, "mean_on_site_force_constant_N_per_m": {"K": 42, "Ta": 498, "Si": 760, "O": 275}, "rms_displacement_along_one_axis_at_298_K_Å": {"K": 0.121, "Ta": 0.066, "Si": 0.061, "O": 0.094}, "rms_displacement_along_one_axis_at_0_K_Å": {"K": 0.061, "Ta": 0.028, "Si": 0.039, "O": 0.059}, "rms_displacement_by_axis_at_298_K_Å": {"K": {"c": 0.113, "perpendicular to c": 0.124}, "Ta": {"c": 0.079, "perpendicular to c": 0.058}, "Si": {"c": 0.064, "perpendicular to c": 0.059}, "O": {"c": 0.091, "perpendicular to c": 0.095}}}, "ground_state": {"method": "r²SCAN", "program": "dft", "energy_above_hull_meV_per_atom": 6, "magnetic_order": "none"}, "notes_on_the_results": {"notes": ["The zone's boundary is listed only where a wave doubles the cell. The softest mode there has 98% of its kinetic energy on Ta, and moves the atoms mostly along c. Ta moves furthest.", "The remaining notes are on the crystal's structure and ground state.", "The crystal lies 6 meV per atom above another structure of this formula, one built by analogy with a form of K₃U₃Si₂O₁₃, in space group P31c."]}, "run_times": {"this_property": ["r²SCAN single point (42 atoms, 48 k-points): 46 s on 4 vCPUs (Intel Xeon).", "r²SCAN single point, 110 runs: from 18 s (42 atoms, 48 k-points) to 1.9 min (84 atoms, 24 k-points) on 16 vCPUs, summing to 98 min.", "r²SCAN DFPT permittivity and Born charges with their ground state (42 atoms, 3×3×3 k-mesh, further k-points of its own for the field's response): 25 s on 16 vCPUs (Intel Xeon).", "phonopy, phonon spectrum and thermal properties from given force constants (42 atoms): 15 s on 4 vCPUs (Intel Xeon).", "phonopy, phonon density of states from given force constants (42 atoms): 4 s on 4 vCPUs (Intel Xeon).", "phonopy, phonon dispersion from given force constants (42 atoms): 4 s on 4 vCPUs (Intel Xeon).", "Together these used 26 vCPU-hours."]}}